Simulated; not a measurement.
{"formula": "Ge3TeSe2", "space_group": "P3m1", "property": "point defect", "of": {"defect": "interstitial Te"}, "method": {"name": "HSE06 supercell at one k-point, with the atoms held where r²SCAN+rVV10 left them after a search in PBEsol, and corrected for its size", "program": "VASP 6.6.1, with our DFT code for the band gap and the permittivities, and pydefect 0.10.1 for the correction"}, "notes": ["Charges from +2 to −2 were calculated, in a supercell of 54 atoms whose images lie 12.0 Å apart. There, at one mean-value k-point, away from Γ, VASP relaxed 23 defect structures with PBEsol, and then, with r²SCAN+rVV10, the best at each charge that the defect held. A relaxation stops, often at its first step in the second functional, once it is predicted to gain under 4 meV more in the first or 8 meV in the second, and that gain is counted. One that runs out of steps may have up to 50 meV left. The size correction (after Kumagai and Oba) uses a static permittivity of 35 to 99 by axis.", "Only its likeliest places were calculated, so a lower one may have been missed. Only the nearest neighbours are listed, so longer bonds may be left out.", "The remaining notes are on the crystal's structure and ground state.", "Without spin–orbit coupling, a narrow gap in r²SCAN+rVV10 of a compound of Sb, Te, Hg or Tl can be too wide as well as too narrow.", "With spin–orbit coupling a gap in r²SCAN+rVV10 is usually too narrow, so it needn't be nearer the real one than the gap without."], "caution": "Some of these results are doubtful; see the notes after them.", "values": {"host_band_gap_eV": 0.69}, "structure": {"cell": {"a": 4.007, "c": 10.456}, "sites": [["Ge", "1a", 0, 0, 0], ["Ge", "1b", "1/3", "2/3", 0.323], ["Ge", "1c", "2/3", "1/3", 0.6801], ["Te", "1a", 0, 0, 0.4702], ["Se", "1b", "1/3", "2/3", 0.8038], ["Se", "1c", "2/3", "1/3", 0.1246]], "relaxed_in": "r²SCAN+rVV10", "starting_structure": "a calculated one from the Open Quantum Materials Database"}, "ground_state": {"method": "r²SCAN+rVV10", "program": "our DFT code", "energy_above_hull_meV_per_atom": 55, "magnetic_order": "none"}, "notes_on_the_results": {"notes": ["VASP then ran HSE06 on three of the defect's structures and on the perfect cell, with the atoms held. Those are the states that were stable in r²SCAN or might become so, and the hybrid hasn't tested any other charge. The valence-band top is the perfect cell's highest level, moved by r²SCAN's step from its k-point to the true top, and the gap of 0.7 eV is HSE06's by our DFT code. These values leave out spin–orbit coupling, which narrows the ground state's gap by 0.12 eV.", "As the Fermi level rises through the gap, the defect's charge goes from 0 to −2. (0/−2) lies 0.62 eV above the valence-band top and 0.07 eV below the conduction-band bottom. It takes more than one electron at once (negative U), and there the charge −1 lies 0.24 eV higher. No positive state was found to be stable in the gap.", "Counting from the valence-band top, the study from r²SCAN+rVV10's energies, in the same gap, has (0/−2) at 0.53 eV.", "At a charge of −2, it has 4 Ge at 2.68 to 2.92 Å, 1 Te at 3.10 Å and 2 Se at 3.13 Å, and one Ge atom has moved 1.6 Å away from it. At a charge of 0, it has 3 Ge at 2.69 to 2.75 Å and 1 Te at 2.74 Å, and one Te atom has moved 1.5 Å away from it.", "That near the conduction-band bottom, and at so high a charge, (0/−2) may not lie in the gap at all, given the error of the correction for the cell's size."], "on_the_method": {"known_error": "This sort of defect wasn't checked systematically, but donors' levels deeper than 0.1 eV were 0.3 eV from measured ones on average, and anion vacancies' 0.5 eV."}}, "run_times": {"this_property": ["Our DFT code, r²SCAN single point, 2 runs (6 atoms): 5 s (72 k-points) and 8 s (243 k-points) on 4 vCPUs.", "Our DFT code, r²SCAN single point with band energies (6 atoms, 192 k-points, bands at 124 k-points): 11 s on 16 vCPUs (Intel Xeon).", "Our DFT code, r²SCAN single point with band energies, 2 runs (6 atoms, 192 k-points): 6 s (bands at 15 k-points) and 14 s (bands at 39 k-points) on 4 vCPUs.", "Our DFT code, HSE06 single point with band energies, 2 runs (6 atoms, 144 k-points): 58 s (bands at 1 k-point) and 1.9 min (bands at 5 k-points) on 16 vCPUs.", "Our DFT code, r²SCAN single point with band energies (6 atoms, 144 k-points, bands at 4 k-points): 9 s on 4 vCPUs (Intel Xeon Platinum 8488C).", "Our DFT code, r²SCAN DFPT Γ-point phonons, permittivity and Born charges with their ground state (6 atoms, 243 k-points, 1,125-point k-mesh for the density and further k-points of its own for the field's response): 12 min on 4 vCPUs (Intel Xeon Platinum 8488C).", "pydefect, finite-size charge corrections, 21 runs: 2 to 3 s each on 4 vCPUs, summing to 47 s.", "Its runs, timed or not, include those on the perfect crystal, and the semilocal search for the defect's structures."]}}